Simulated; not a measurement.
{"fragment": "Ti(HCl)(NH2)Cl3", "formula": "TiH3NCl4", "face": "TiN(100)", "about": "Part of a network of reactions for the thermal atomic layer deposition of TiN on itself. The slab was cut from the crystal at rev-vdW-DF2's lattice (a = 4.230 Å), and is 6.4 Å thick, with its lowest 50% of atoms held and N and Ti outermost. In rev-vdW-DF2 it had the lowest surface energy of 6 endings with the film's own formula, of 6 low-index faces that aren't polar, each in its smallest cell. In rev-vdW-DF2's tests of this slab with Cl, CO and an adatom, a finer k-mesh than the energies' moved an energy of adsorption by up to 0.03 eV (1.4%), a wider cell (where the site was the same) by 0.010 eV (0.5%), and more held layers by 0.12 eV (6.2%), where the percentages are of those energies' mean size. Its low work function can bring the program's warning of density in the vacuum, but 7.5 Å more vacuum moved the energies of NH₃, NH₂ and Br by under 0.001 eV (0.1% of their binding). Vibrations are taken on a rigid slab, so by the reduced mass the stretch of a bond to one of its N, other than H's, can be a quarter or more too low.", "method": "Plane-wave PAW DFT. rev-vdW-DF2 made the structures and vibrations, from starts that learned potentials proposed, and r²SCAN+rVV10, optB88-vdW and RPBE are single points on those structures. optB88-vdW is close kin to rev-vdW-DF2, so their agreement shows little, and RPBE has no dispersion, so it binds large fragments too weakly. A star marks what is adsorbed. Each fragment is alone in its cell on a clean face, where a film that grows is crowded and rough. Energies are electronic, with no zero-point energy unless they say so. The slab is Ti48N48, with its lowest 48 atoms held, in a cell of 1.07 nm² by 25 Å, with a dipole correction. Its k-mesh is 2×2 shifted for structures and 3×3 for energies, which are extrapolated from a Gaussian smearing of 0.2 eV. Each energy had a search for lower electronic states. rev-vdW-DF2's also tested for a magnet, and the other methods have spin only where it found one. Free molecules and solids were relaxed in rev-vdW-DF2 too, in cells and meshes of their own, and each method has one cutoff for them and the slab. Atoms count as bonded within 1.22 times the sum of their covalent radii plus 0.1 Å, and hollows of different stacking aren't told apart. Wavenumbers are with the slab held still, so by the reduced mass the stretch of a bond to one of its atoms is too low, by up to about half where that atom is much the lighter.", "search": "The learned potential PET-MAD relaxed 112 starts, which were made by docking it at random sites. It then tried 96 changes to the lowest. Another learned potential relaxed 144 more starts. DFT relaxed 2 of the proposed structures.", "known_errors": ["Against 9 binding energies of H, O and small molecules on Ru, Rh and Ir, derived from measurements, the mean absolute error was 0.33 eV (29% of the mean size) in rev-vdW-DF2, 0.49 (43%) in r²SCAN+rVV10, 0.33 (29%) in optB88-vdW and 0.29 (25%) in RPBE. In rev-vdW-DF2, all of them were too strong. RPBE's error is mostly that of NH₃ and two alkanes, which it binds too weakly or not at all. In rev-vdW-DF2, 7 differences between them of over 0.2 eV (0.61 on average) were 25% off, and 100% had the right sign. So rev-vdW-DF2 missed our pass mark (0.2 eV and 25%, with differences under 50% off and 85% right in sign). Trends between faces are barely tested. No measured case had a halogen, a precursor or a large ligand, or was on Mo or a compound.", "In all 26 whole reactions that were checked against tabulated enthalpies (of metal halides, carbonyls and RuO₄), all four methods put the way from the gaseous precursor to the film too far uphill, by a mean 1.6 to 1.9 eV a molecule (47% to 57% of the mean size). Their spread doesn't show this error, and how it's shared among the steps is unknown.", "A random 75 early fragments were searched again, about three times as hard and from another seed. In rev-vdW-DF2 that found a state over 0.1 eV lower (3% of a mean formation energy) in 6 of them, by at most 0.8 eV. The larger ones among them had had about 50 to 65 starts on PET-MAD, where later ones have 112."], "first_starts_that_became_something_else_on_PET-MAD": {"Ti(NH2)Cl4* + H*": 53, "Ti(NH2)Cl3* + HCl*": 22, "Ti(NH3)Cl4*": 13, "Ti(NH2)Cl3* + Cl* + H*": 5, "others": 3}, "formation_energy_eV": {"reaction": "Ti(solid) + 4 HCl(g) + NH3(g) → Ti(HCl)(NH2)Cl3* + 2 H2(g)", "rev-vdW-DF2": -8.24, "r²SCAN+rVV10": -9.06, "optB88-vdW": -8.69, "RPBE": -6.0, "range": "3.06 eV, 38% of their mean size (0.82 eV without RPBE)", "signs": "agree"}, "in_rev-vdW-DF2": {"bonded": "Ti to 1 N and 4 Ti; Cl to 1 Ti (×3); N to 1 Ti", "bonds_to_the_slab_Å": {"Ti1–N(s)": [1.97], "Ti1–Ti(s)": [2.96, 3.01, 3.03, 3.03], "Cl4–Ti(s)": [2.51], "Cl5–Ti(s)": [2.53], "Cl6–Ti(s)": [2.51], "N7–Ti(s)": [2.15]}, "own_bonds_Å": {"Ti1–Cl2": 2.96, "Cl2–H3": 1.3, "Ti1–Cl4": 2.42, "Ti1–Cl5": 2.42, "Ti1–Cl6": 2.39, "Ti1–N7": 2.07, "N7–H8": 1.02, "N7–H9": 1.02}, "bader_charge_e": -0.82, "bader_charges_e": {"Ti1": 1.74, "Cl2": -0.29, "H3": 0.3, "Cl4": -0.68, "Cl5": -0.68, "Cl6": -0.67, "N7": -1.24, "H8": 0.35, "H9": 0.35}, "work_function_eV": {"clean": 3.17, "with_it": 3.73}, "d_band_centre_of_the_bonded_atoms_when_clean_eV": 0.79, "largest_move_of_a_slab_atom_Å": 0.19, "wavenumbers_cm-1": "51 52 77 82 96 100 145 159 172 186 192 199 211 239 263 275 330 337 375 505 528 664 679 1472 2775 3359 3447", "poses_and_their_eV_above_it_on_the_structures_mesh": [["Ti to 1 N and 4 Ti; Cl to 1 Ti (×3); N to 1 Ti", 0.0], ["Ti to 1 N and 4 Ti; Cl to 1 Ti (×3); N to 1 Ti", 0.95]], "structure_Å": "Ti1 0.00 0.00 2.06; Cl2 0.14 -0.03 5.02; H3 0.20 -1.33 4.91; Cl4 -2.33 -0.48 2.49; Cl5 0.52 -2.32 2.49; Cl6 -0.41 2.32 2.48; N7 2.03 0.40 2.17; H8 2.60 -0.34 2.60; H9 2.27 1.29 2.61; Ti(s) -2.16 -0.45 -0.02; Ti(s) -0.44 2.13 -0.02; Ti(s) 2.11 0.41 0.02; Ti(s) 0.41 -2.16 -0.03; N(s) -0.02 -0.02 0.09"}, "run_times": ["a search for a fragment's poses with the learned potential PET-MAD (105 atoms): 686 s on 16 vCPUs (AMD EPYC).", "relaxations with a learned potential, and not DFT (105 atoms): 12 s on one shared H100.", "rev-vdW-DF2 relaxation of a slab, 3 runs (96 to 105 atoms): 72 to 228 s each on 16 vCPUs (AMD EPYC, Intel Xeon).", "rev-vdW-DF2 single point on a slab, with a search for lower electronic states, 3 runs (96 to 105 atoms): 53 to 374 s each on 16 vCPUs (AMD EPYC, Intel Xeon).", "r²SCAN+rVV10 single point on a slab, with a search for lower electronic states, 2 runs (96 to 105 atoms): 141 to 330 s each on 16 vCPUs (AMD EPYC, Intel Xeon).", "optB88-vdW single point on a slab, with a search for lower electronic states, 2 runs (96 to 105 atoms): 53 to 104 s each on 16 vCPUs (AMD EPYC, Intel Xeon).", "RPBE single point on a slab, with a search for lower electronic states, 2 runs (96 to 105 atoms): 46 to 125 s each on 16 vCPUs (AMD EPYC, Intel Xeon).", "rev-vdW-DF2 force constants of an adsorbate by finite differences in the DFT code, 2 runs (105 atoms): 381 to 384 s each on 16 vCPUs (AMD EPYC)."]}